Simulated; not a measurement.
{"material": "TiCu₂Al on Ge(111)", "family": "metallic compounds on silicon and germanium", "design": {"semiconductor": "Ge", "face": "(111)", "contact": "TiCu2Al"}, "name": "TiCu₂Al on Ge(111)", "semiconductor": "Ge", "semiconductor_face": "(111)", "contact": "TiCu2Al", "contact_structure": "relaxed from COD 1541231", "contact_space_group": "Fm-3m", "spin": "none, so any magnetic order is left out", "terminating_element": null, "segregated_element": null, "method": "Periodic cells of alternating semiconductor and contact, each with two interfaces and its own orientation of the contact, which takes the strain. The learned potential PET-MAD chose each cell's endings and arrangement. Our DFT code then relaxed all but the semiconductor's middle in r²SCAN (PAW, 480 eV). A barrier joins r²SCAN's Fermi level to the bulk's HSE06 band edges through the electrostatic potential in that middle, with spin–orbit coupling in the valence edge. It and the interface energy are means of the cell's two interfaces. The interface energy is against the bulk semiconductor and the strained contact, whose strain energy is the learned potential's, at the chemical potentials given, which are in the middle of any range that is left free, and against the pure element for any added atoms. That with no reservoir has each cell at the potentials that favour it least, of those that the two crystals allow. A relaxation has settled once its forces are under 0.12 eV/Å and the next step promises under 0.03 eV, or once they are under 0.35 eV/Å and two steps have gained under 0.03 eV.", "check_against_measurements": {"summary": "This method failed its comparison with measurements on such contacts. Against published barriers of 12 compound contacts on Si and Ge, half of them sputtered nitrides and most with one reading, it was 0.30 eV off (root mean square). The difference between two contacts was 0.36 eV off, which is worse than the 0.26 eV of predicting none, and had the right sign in only 7 of 18 pairs that differ by 0.2 eV or more. Three of the nitrides, including the worst miss, had an amorphous layer at the interface, which the calculation lacks, but it fails without them too. SiGe and interface energies are unchecked. So these values are this method's, and aren't known to be a real contact's.", "properties": {}}, "known_limit": "In the comparison with measurements, six of the seven contacts on Ge whose electron barriers were calculated under 0.35 eV measure 0.49 to 0.60 eV. So a low calculated electron barrier on Ge, or a high one for holes, is probably not a real contact's.", "notes": ["every interface is clean and at 0 K; the search lets the outer 3 to 4 Å of each crystal mix, which for a reactive metal can take up most or all of the contact, as that may be only 11 Å thick", "the search is short and can miss the lowest arrangement, and the barriers have no image lowering or band bending", "the k-mesh is shifted to leave out the zone's centre, so states at a band's very edge aren't sampled; a negative barrier means that the Fermi level lies in the band, and its size is rough", "VASP supplied the band edges' small steps from the k-mesh to the true extrema, and the spin–orbit shift"], "caution": "Some of these results are doubtful; see the notes after them.", "electron_barrier_eV": 0.16, "hole_barrier_eV": 0.49, "hse06_band_gap_eV": 0.65, "interface_energy_J_per_m2": 0.51, "interface_energy_with_no_reservoir_J_per_m2": 1.47, "values_are": "means over the cells", "cells_without_a_result": 0, "barrier_standard_error_eV": 0.1, "barrier_standard_error_is": "from the 0.14 eV by which such a contact's cells usually scatter", "chemical_potentials_against_the_elements_eV": {"Ge": 0.0, "Ti": -0.46, "Cu": -0.23, "Al": -0.46}, "cells": [{"contact_face": "(111)", "contact_strains_percent": [-5.1, -5.1], "area_angstrom2": 41.8, "formula": "Al9Cu24Ge42Ti16", "electron_barrier_eV": 0.15, "hole_barrier_eV": 0.5, "interface_energy_J_per_m2": 0.36, "depth_of_the_deepest_atom_whose_bonding_differs_from_the_bulks_angstrom": 4.2, "k_mesh": [4, 4, 1], "largest_force_eV_per_angstrom": 0.028, "relaxation_settled": true, "thickest_mixed_layer_angstrom": 1.7, "contact_atoms": 49, "contact_atoms_over_3.6_angstrom_from_the_semiconductors": 27, "structure_from_the_learned_potential": {"lattice_angstrom": [[0.0, 6.951, 0.0], [-6.02, -3.476, 0.0], [1.988, 1.155, 37.592]], "species": ["Al", "Al", "Al", "Cu", "Cu", "Cu", "Ti", "Ti", "Ti", "Cu", "Cu", "Ge", "Ge", "Ge", "Cu", "Ti", "Ti", "Ge", "Ge", "Ge", "Ge", "Ge", "Ge", "Ge", "Ge", "Ge", "Ge", "Ge", "Ge", "Ge", "Ge", "Ge", "Ge", "Ge", "Ge", "Ge", "Ge", "Ge", "Ge", "Ge", "Ge", "Ge", "Ge", "Ge", "Ge", "Ge", "Ge", "Ge", "Ge", "Ge", "Ge", "Ge", "Ge", "Ti", "Ti", "Ge", "Ge", "Ge", "Cu", "Cu", "Cu", "Ti", "Ti", "Ti", "Cu", "Cu", "Cu", "Al", "Al", "Al", "Cu", "Cu", "Cu", "Ti", "Ti", "Ti", "Cu", "Cu", "Cu", "Al", "Al", "Al", "Cu", "Cu", "Cu", "Ti", "Ti", "Ti", "Cu", "Cu", "Cu"], "cartesian_positions_angstrom": [[-1.998, -1.149, -15.196], [-6.015, -1.156, -15.196], [-4.0, 2.319, -15.195], [-1.997, 3.489, -14.438], [-4.013, -0.002, -14.438], [-6.002, 3.474, -14.438], [-1.996, 1.161, -13.272], [-6.012, 1.163, -13.266], [-4.006, -2.311, -13.267], [-6.002, -1.145, -11.698], [-4.019, 2.331, -11.706], [-3.974, 0.025, -11.835], [-2.0, 3.445, -11.838], [-0.025, 0.024, -11.834], [-2.001, 5.786, -11.696], [-6.011, 1.163, -10.287], [-4.005, -2.312, -10.286], [-1.997, 3.447, -8.822], [-0.019, 0.02, -8.827], [-3.976, 0.02, -8.824], [-1.998, 1.161, -7.852], [-6.009, 1.166, -7.732], [-4.006, 4.638, -7.732], [-2.007, 1.158, -5.325], [-4.013, -2.317, -5.325], [0.0, 4.634, -5.325], [0.0, 2.317, -4.506], [-2.007, 5.793, -4.506], [-4.013, 2.317, -4.506], [0.0, 2.317, -2.048], [-2.007, -1.158, -2.048], [-4.013, 2.317, -2.048], [-4.013, 0.0, -1.229], [0.0, 6.951, -1.229], [-2.007, 3.476, -1.229], [-4.013, 0.0, 1.229], [0.0, 0.0, 1.229], [-2.007, 3.476, 1.229], [-2.007, 1.158, 2.048], [-4.013, 4.634, 2.048], [0.0, 4.634, 2.048], [-2.007, 1.158, 4.506], [-4.013, -2.317, 4.506], [0.0, 4.634, 4.506], [0.0, 2.317, 5.325], [-2.007, 5.793, 5.325], [-4.013, 2.317, 5.325], [-2.013, -1.152, 7.734], [-6.027, -1.152, 7.735], [-4.019, 2.322, 7.852], [-2.043, 3.465, 8.822], [-6.0, 3.463, 8.822], [-4.021, 0.038, 8.821], [-6.03, -1.154, 10.292], [-2.017, -1.153, 10.292], [-4.026, 0.044, 11.832], [-2.051, 3.464, 11.835], [-6.0, 3.464, 11.834], [-0.024, 4.634, 11.704], [-2.009, 1.16, 11.694], [-4.025, -2.296, 11.71], [-6.032, -1.154, 13.263], [-2.017, 5.8, 13.263], [-4.022, 2.321, 13.272], [-2.006, 3.486, 14.438], [-6.038, -3.466, 14.438], [-4.022, -0.006, 14.438], [-2.02, 1.167, 15.196], [-4.022, 4.634, 15.195], [-6.024, 1.166, 15.195], [-6.028, -1.154, 15.94], [-2.015, 5.797, 15.94], [-4.022, 2.322, 15.958], [-2.011, 3.483, 17.006], [-4.021, -0.001, 17.006], [-6.033, 3.482, 17.006], [-4.023, 4.634, 17.974], [-6.026, 1.164, 17.975], [-2.018, 1.164, 17.974], [-6.029, -1.155, 18.793], [-2.016, 5.796, 18.795], [-4.022, 2.321, 18.798], [-2.013, 3.478, 19.617], [-4.024, 0.003, 19.617], [-6.028, 3.481, 19.617], [-4.019, 4.635, 20.581], [-6.029, 1.165, 20.582], [-2.018, 1.159, 20.582], [-6.03, -1.157, 21.639], [-2.016, 5.794, 21.652], [-4.022, 2.318, 21.652]]}, "structure_relaxed_in_r2scan": {"lattice_angstrom": [[0.0, 6.951, 0.0], [-6.02, -3.476, 0.0], [1.974, 1.169, 37.527]], "species": ["Al", "Al", "Al", "Cu", "Cu", "Cu", "Ti", "Ti", "Ti", "Cu", "Cu", "Ge", "Ge", "Ge", "Cu", "Ti", "Ti", "Ge", "Ge", "Ge", "Ge", "Ge", "Ge", "Ge", "Ge", "Ge", "Ge", "Ge", "Ge", "Ge", "Ge", "Ge", "Ge", "Ge", "Ge", "Ge", "Ge", "Ge", "Ge", "Ge", "Ge", "Ge", "Ge", "Ge", "Ge", "Ge", "Ge", "Ge", "Ge", "Ge", "Ge", "Ge", "Ge", "Ti", "Ti", "Ge", "Ge", "Ge", "Cu", "Cu", "Cu", "Ti", "Ti", "Ti", "Cu", "Cu", "Cu", "Al", "Al", "Al", "Cu", "Cu", "Cu", "Ti", "Ti", "Ti", "Cu", "Cu", "Cu", "Al", "Al", "Al", "Cu", "Cu", "Cu", "Ti", "Ti", "Ti", "Cu", "Cu", "Cu"], "cartesian_positions_angstrom": [[-2.001, -1.146, -15.156], [-6.023, -1.155, -15.158], [-4.002, 2.314, -15.165], [-2.006, 3.491, -14.426], [-4.018, -0.001, -14.423], [-6.011, 3.48, -14.427], [-2.013, 1.169, -13.216], [-6.012, 1.173, -13.241], [-4.015, -2.32, -13.236], [-6.048, -1.169, -11.455], [-3.981, 2.305, -11.385], [-4.015, 0.007, -11.872], [-2.006, 3.482, -11.875], [0.005, 0.003, -11.883], [-2.008, 5.832, -11.459], [-6.007, 1.161, -10.222], [-4.003, -2.321, -10.221], [-2.013, 3.409, -8.852], [-0.068, 0.044, -8.868], [-3.957, 0.047, -8.851], [-2.006, 1.163, -7.827], [-6.025, 1.184, -7.728], [-4.033, 4.632, -7.728], [-2.007, 1.158, -5.325], [-4.013, -2.317, -5.325], [0.0, 4.634, -5.325], [0.0, 2.317, -4.506], [-2.007, 5.793, -4.506], [-4.013, 2.317, -4.506], [0.0, 2.317, -2.048], [-2.007, -1.158, -2.048], [-4.013, 2.317, -2.048], [-4.013, 0.0, -1.229], [0.0, 6.951, -1.229], [-2.007, 3.476, -1.229], [-4.013, 0.0, 1.229], [0.0, 0.0, 1.229], [-2.007, 3.476, 1.229], [-2.007, 1.158, 2.048], [-4.013, 4.634, 2.048], [0.0, 4.634, 2.048], [-2.007, 1.158, 4.506], [-4.013, -2.317, 4.506], [0.0, 4.634, 4.506], [0.0, 2.317, 5.325], [-2.007, 5.793, 5.325], [-4.013, 2.317, 5.325], [-1.983, -1.153, 7.732], [-6.011, -1.182, 7.731], [-4.011, 2.316, 7.829], [-2.058, 3.43, 8.854], [-5.95, 3.434, 8.874], [-4.002, 0.07, 8.856], [-6.029, -1.157, 10.228], [-2.015, -1.152, 10.228], [-4.011, -0.001, 11.887], [-2.002, 3.472, 11.883], [-6.022, 3.478, 11.895], [0.031, 4.649, 11.464], [-2.037, 1.175, 11.388], [-4.009, -2.351, 11.473], [-6.026, -1.168, 13.253], [-2.001, 5.801, 13.247], [-4.004, 2.311, 13.229], [-1.997, 3.481, 14.435], [-6.026, -3.475, 14.44], [-4.01, -0.011, 14.439], [-2.015, 1.166, 15.18], [-4.016, 4.626, 15.17], [-6.013, 1.16, 15.172], [-6.023, -1.156, 15.938], [-2.012, 5.794, 15.918], [-4.022, 2.322, 15.966], [-2.01, 3.486, 17.02], [-4.015, -0.001, 17.025], [-6.04, 3.48, 17.027], [-4.027, 4.63, 17.904], [-6.024, 1.163, 17.905], [-2.022, 1.174, 17.922], [-6.031, -1.151, 18.767], [-2.022, 5.8, 18.771], [-4.031, 2.325, 18.776], [-2.022, 3.476, 19.622], [-4.039, 0.012, 19.638], [-6.036, 3.495, 19.639], [-4.023, 4.646, 20.515], [-6.048, 1.175, 20.517], [-2.031, 1.164, 20.522], [-6.041, -1.147, 21.577], [-2.03, 5.807, 21.623], [-4.039, 2.33, 21.602]]}}, {"contact_face": "(111)", "contact_strains_percent": [-5.1, -5.1], "area_angstrom2": 41.8, "formula": "Al9Cu24Ge42Ti16", "electron_barrier_eV": 0.17, "hole_barrier_eV": 0.48, "interface_energy_J_per_m2": 0.66, "k_mesh": [4, 4, 1], "largest_force_eV_per_angstrom": 0.077, "relaxation_settled": true, "thickest_mixed_layer_angstrom": 1.8, "contact_atoms": 49, "contact_atoms_over_3.6_angstrom_from_the_semiconductors": 27, "structure_from_the_learned_potential": {"lattice_angstrom": [[0.0, 6.951, 0.0], [-6.02, -3.476, 0.0], [1.992, -1.151, 37.534]], "species": ["Al", "Al", "Al", "Cu", "Cu", "Cu", "Ti", "Ti", "Ti", "Cu", "Cu", "Ge", "Ge", "Ge", "Cu", "Ti", "Ti", "Ge", "Ge", "Ge", "Ge", "Ge", "Ge", "Ge", "Ge", "Ge", "Ge", "Ge", "Ge", "Ge", "Ge", "Ge", "Ge", "Ge", "Ge", "Ge", "Ge", "Ge", "Ge", "Ge", "Ge", "Ge", "Ge", "Ge", "Ge", "Ge", "Ge", "Ge", "Ge", "Ge", "Ge", "Ge", "Ge", "Ti", "Ti", "Cu", "Cu", "Cu", "Ge", "Ge", "Ge", "Ti", "Ti", "Ti", "Cu", "Cu", "Cu", "Al", "Al", "Al", "Cu", "Cu", "Cu", "Ti", "Ti", "Ti", "Cu", "Cu", "Cu", "Al", "Al", "Al", "Cu", "Cu", "Cu", "Ti", "Ti", "Ti", "Cu", "Cu", "Cu"], "cartesian_positions_angstrom": [[0.006, 4.643, -15.165], [-3.994, -2.308, -15.164], [-1.994, 1.156, -15.163], [0.025, 0.011, -14.413], [-4.013, 0.011, -14.413], [-1.995, 3.465, -14.412], [-1.993, -1.155, -13.256], [0.012, 2.324, -13.245], [-4.003, 2.322, -13.246], [-1.996, 1.197, -11.751], [-4.03, -2.327, -11.742], [-3.959, -0.019, -11.81], [-0.032, -0.019, -11.808], [-1.996, 3.531, -11.807], [-5.982, 1.148, -11.736], [-4.0, 2.319, -10.218], [0.012, 2.32, -10.216], [-4.011, 0.009, -8.77], [-1.995, 3.47, -8.772], [0.021, 0.008, -8.773], [0.003, 4.644, -7.82], [-3.995, -2.311, -7.82], [-1.992, 1.154, -7.82], [-2.007, 1.158, -5.325], [-4.013, -2.317, -5.325], [0.0, 4.634, -5.325], [0.0, 2.317, -4.506], [-2.007, 5.793, -4.506], [-4.013, 2.317, -4.506], [0.0, 2.317, -2.048], [-2.007, -1.158, -2.048], [-4.013, 2.317, -2.048], [-4.013, 0.0, -1.229], [0.0, 6.951, -1.229], [-2.007, 3.476, -1.229], [-4.013, 0.0, 1.229], [0.0, 0.0, 1.229], [-2.007, 3.476, 1.229], [-2.007, 1.158, 2.048], [-4.013, 4.634, 2.048], [0.0, 4.634, 2.048], [-2.007, 1.158, 4.506], [-4.013, -2.317, 4.506], [0.0, 4.634, 4.506], [0.0, 2.317, 5.325], [-2.007, 5.793, 5.325], [-4.013, 2.317, 5.325], [-2.011, -1.146, 7.819], [-6.032, -1.159, 7.816], [-4.011, 2.319, 7.817], [-2.013, 3.49, 8.774], [-6.015, -3.476, 8.77], [-4.028, 0.002, 8.77], [-4.023, -2.304, 10.222], [-6.026, 1.166, 10.222], [-2.017, 5.776, 11.728], [-6.005, -1.133, 11.73], [-4.048, 2.342, 11.738], [-0.05, 0.034, 11.807], [-2.016, 3.44, 11.813], [-3.983, 0.034, 11.815], [-6.029, 1.171, 13.243], [-4.02, -2.306, 13.243], [-2.012, 1.167, 13.252], [-6.012, -3.472, 14.413], [-2.01, 3.499, 14.414], [-4.03, 0.004, 14.414], [-4.012, 2.325, 15.165], [-6.031, -1.152, 15.166], [-2.011, -1.14, 15.164], [-6.025, 1.169, 15.91], [-4.018, -2.306, 15.91], [-2.012, 1.169, 15.933], [-2.01, 3.493, 16.98], [-6.019, -3.467, 16.98], [-4.022, 0.008, 16.98], [-4.013, 2.327, 17.943], [-2.01, -1.143, 17.943], [-6.026, -1.149, 17.943], [-6.023, 1.17, 18.763], [-4.016, -2.306, 18.766], [-2.01, 1.17, 18.769], [-2.006, 3.489, 19.592], [-6.023, -3.468, 19.592], [-4.019, 0.013, 19.591], [-4.011, 2.332, 20.551], [-2.014, -1.144, 20.551], [-6.022, -1.152, 20.551], [-6.022, 1.171, 21.602], [-4.015, -2.306, 21.625], [-2.008, 1.17, 21.625]]}, "structure_relaxed_in_r2scan": {"lattice_angstrom": [[0.0, 6.951, 0.0], [-6.02, -3.476, 0.0], [2.025, -1.169, 37.424]], "species": ["Al", "Al", "Al", "Cu", "Cu", "Cu", "Ti", "Ti", "Ti", "Cu", "Cu", "Ge", "Ge", "Ge", "Cu", "Ti", "Ti", "Ge", "Ge", "Ge", "Ge", "Ge", "Ge", "Ge", "Ge", "Ge", "Ge", "Ge", "Ge", "Ge", "Ge", "Ge", "Ge", "Ge", "Ge", "Ge", "Ge", "Ge", "Ge", "Ge", "Ge", "Ge", "Ge", "Ge", "Ge", "Ge", "Ge", "Ge", "Ge", "Ge", "Ge", "Ge", "Ge", "Ti", "Ti", "Cu", "Cu", "Cu", "Ge", "Ge", "Ge", "Ti", "Ti", "Ti", "Cu", "Cu", "Cu", "Al", "Al", "Al", "Cu", "Cu", "Cu", "Ti", "Ti", "Ti", "Cu", "Cu", "Cu", "Al", "Al", "Al", "Cu", "Cu", "Cu", "Ti", "Ti", "Ti", "Cu", "Cu", "Cu"], "cartesian_positions_angstrom": [[-0.01, 4.654, -15.102], [-4.004, -2.301, -15.095], [-2.013, 1.156, -15.094], [0.011, 0.019, -14.366], [-4.028, 0.016, -14.361], [-2.006, 3.472, -14.366], [-2.011, -1.146, -13.16], [-0.002, 2.326, -13.186], [-4.013, 2.327, -13.192], [-2.007, 1.198, -11.502], [-4.041, -2.32, -11.497], [-3.987, -0.004, -11.801], [-0.031, -0.008, -11.803], [-2.01, 3.523, -11.802], [-6.004, 1.158, -11.485], [-4.058, 2.308, -10.053], [-0.009, 2.377, -10.055], [-3.96, -0.026, -8.778], [-2.028, 3.549, -8.829], [-0.069, -0.009, -8.836], [0.017, 4.63, -7.822], [-4.053, -2.335, -7.827], [-2.005, 1.208, -7.827], [-2.007, 1.158, -5.325], [-4.013, -2.317, -5.325], [0.0, 4.634, -5.325], [0.0, 2.317, -4.506], [-2.007, 5.793, -4.506], [-4.013, 2.317, -4.506], [0.0, 2.317, -2.048], [-2.007, -1.158, -2.048], [-4.013, 2.317, -2.048], [-4.013, 0.0, -1.229], [0.0, 6.951, -1.229], [-2.007, 3.476, -1.229], [-4.013, 0.0, 1.229], [0.0, 0.0, 1.229], [-2.007, 3.476, 1.229], [-2.007, 1.158, 2.048], [-4.013, 4.634, 2.048], [0.0, 4.634, 2.048], [-2.007, 1.158, 4.506], [-4.013, -2.317, 4.506], [0.0, 4.634, 4.506], [0.0, 2.317, 5.325], [-2.007, 5.793, 5.325], [-4.013, 2.317, 5.325], [-2.011, -1.2, 7.833], [-5.981, -1.127, 7.833], [-4.032, 2.333, 7.829], [-1.988, 3.414, 8.846], [-6.076, -3.437, 8.787], [-3.945, 0.022, 8.848], [-4.009, -2.357, 10.07], [-5.98, 1.187, 10.068], [-2.013, 5.775, 11.508], [-5.998, -1.133, 11.511], [-4.036, 2.34, 11.506], [-0.034, 0.027, 11.825], [-2.009, 3.451, 11.829], [-3.988, 0.03, 11.831], [-6.028, 1.172, 13.218], [-4.018, -2.302, 13.212], [-2.009, 1.169, 13.187], [-6.013, -3.467, 14.389], [-2.015, 3.504, 14.396], [-4.032, 0.005, 14.395], [-4.011, 2.322, 15.133], [-6.038, -1.15, 15.127], [-2.008, -1.131, 15.126], [-6.022, 1.168, 15.894], [-4.017, -2.305, 15.87], [-2.01, 1.172, 15.926], [-2.015, 3.498, 16.971], [-6.011, -3.464, 16.969], [-4.018, -0.001, 16.97], [-4.008, 2.317, 17.879], [-2.0, -1.138, 17.881], [-6.029, -1.149, 17.874], [-6.015, 1.165, 18.723], [-4.009, -2.31, 18.73], [-2.003, 1.168, 18.737], [-1.989, 3.482, 19.588], [-6.017, -3.48, 19.58], [-4.01, 0.016, 19.581], [-4.0, 2.333, 20.488], [-2.006, -1.155, 20.489], [-6.002, -1.165, 20.488], [-6.008, 1.16, 21.531], [-4.0, -2.315, 21.586], [-1.995, 1.164, 21.562]]}}], "notes_on_the_results": {"notes": ["at electron barriers under 0.28 eV the Fermi level is inside r²SCAN's own conduction band, whose electrons may hold the barrier up", "in all of its cells the two crystals have mixed, so the interface isn't abrupt: the barrier there is that of the mixed layer found, and not of the contact's own crystal and face, and the interface energy includes the heat of that reaction, as far as this thin cell and short search let it go", "the search could add or remove atoms at the chemical potentials given, as if from a reservoir, and the interface energy includes what that gained; had the two crystals been their only source, with pure elements left over, the same cells would give 1.47 J/m², or less if those elements reacted in turn"]}, "run_times": ["structure search with the learned potential PET-MAD, 3 runs (91 to 225 atoms): 341 to 1,406 s each on 16 vCPUs (AMD EPYC).", "r²SCAN relaxation in our DFT code, 2 runs (91 atoms): 66 to 95 s each on 16 vCPUs (AMD EPYC).", "r²SCAN single point in our DFT code (91 atoms): 333 s on 16 vCPUs (AMD EPYC).", "r²SCAN single point in our DFT code (91 atoms): 110 s on 16 vCPUs (AMD EPYC)."]}